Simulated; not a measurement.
{"formula": "NiFeCl5", "space_group": "C2/c", "property": "electric field gradients and quadrupole couplings", "method": {"name": "r²SCAN+U+rVV10 (U = 2.4 eV on Ni and 2.5 eV on Fe)", "program": "our DFT code", "known_error": "In our tests on 74 crystals, none a known magnet or with a U, 83 quadrupole couplings lay typically 10% from the measured ones, but small ones can be far off, and in four salts with nearly degenerate d orbitals Fe's Mössbauer splittings were mostly 1.6 to 3 times too large."}, "notes": ["The gradients are for atoms at rest. Vzz is the tensor's principal value of largest size. A coupling is the size of eQVzz/h, for the isotope's tabulated quadrupole moment Q (Stone, IAEA, INDC(NDS)-0833, 2021). A site's number counts its element's sites in the structure's order.", "The gradient at Ni is less sure than the known error says. In our repeats of gradients over 0.3 × 10²¹ V/m² that passed our other checks, our DFT code's and VASP's sizes differed by over a quarter at 17 of 48 sites of Ni and 12 of 44 of Ir, against 4% of all others.", "The gradients are those of the magnetic state, whose order, uneven filling of the orbitals or slight distortion can give a site a gradient or an asymmetry that the structure's symmetry forbids. Where it makes a site's atoms differ, the largest is given. An NQR line leaves out the hyperfine field of that order, which would split it.", "The remaining notes are on the crystal's structure and ground state.", "In our tests on five chlorides and bromides, the gap in r²SCAN with a U was up to 1.5 eV too narrow.", "r²SCAN+U+rVV10 can choose the wrong magnetic order, or give one to a crystal that really has none."], "caution": "Some of these results are doubtful; see the notes after them.", "values": {"sites": {"Ni": {"Vzz_1e21_V_per_m2": -5.41, "asymmetry": 0.35, "isotope": "61Ni", "quadrupole_coupling_size_MHz": 21.2, "highest_NQR_line_MHz": 10.8}, "Fe": {"Vzz_1e21_V_per_m2": 2.26, "asymmetry": 0.11}, "Cl1": {"Vzz_1e21_V_per_m2": 14.3, "asymmetry": 0.5, "Vzz_axis": "along c", "isotope": "35Cl", "quadrupole_coupling_size_MHz": 28.3, "highest_NQR_line_MHz": 14.7}, "Cl2": {"Vzz_1e21_V_per_m2": 11.1, "asymmetry": 0.82, "Vzz_axis": "at 24° to its shortest bond (to Fe)", "isotope": "35Cl", "quadrupole_coupling_size_MHz": 21.9, "highest_NQR_line_MHz": 12.1}, "Cl3": {"Vzz_1e21_V_per_m2": 12.5, "asymmetry": 0.43, "Vzz_axis": "at 18° to its shortest bond (to Fe)", "isotope": "35Cl", "quadrupole_coupling_size_MHz": 24.7, "highest_NQR_line_MHz": 12.7}}}, "structure": {"cell": {"a": 7.41, "b": 11.166, "c": 8.621, "beta": 111.45}, "sites": [["Ni", "4a", 0, 0, 0], ["Fe", "4e", 0, 0.2941, 0.25], ["Cl", "4e", 0, 0.9163, 0.25], ["Cl", "8f", 0.1658, 0.1804, 0.1391], ["Cl", "8f", 0.1799, 0.4139, 0.4538]], "relaxed_in": "r²SCAN+U+rVV10 (U = 2.4 eV on Ni and 2.5 eV on Fe)", "starting_structure": "a calculated one from the Alexandria database"}, "ground_state": {"method": "r²SCAN+U+rVV10", "program": "our DFT code", "energy_above_hull_meV_per_atom": 92, "magnetic_order": "ferrimagnetic"}, "notes_on_the_results": {"notes": ["By Löwdin's projections, Cl1's p orbital along the axis of Vzz holds 1.74 electrons, and the two across it 1.94 each on average; Cl2's p orbital along the axis of Vzz holds 1.73 electrons, and the two across it 1.88 each on average; Cl3's p orbital along the axis of Vzz holds 1.72 electrons, and the two across it 1.90 each on average. These counts move charge from anions to cations, so they compare only between sites with like neighbours, and to about 0.03 electron. In our tests an imbalance of under 0.2 electron followed the gradient poorly.", "Where the asymmetry is near 1, Vzz's sign and axis say little."]}, "run_times": {"this_property": ["Our DFT code, r²SCAN+U+rVV10 single point with electric field gradients (14 atoms, 120 k-points, spin-polarised): 86 s on 16 vCPUs (Intel Xeon).", "Our DFT code, r²SCAN+U+rVV10 single point (14 atoms, 120 k-points, spin-polarised): 25 s on 16 vCPUs (AMD EPYC).", "Together these used 30 vCPU-minutes."]}}